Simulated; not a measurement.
{"step": "HCl* → Cl* + H*", "covered_by": "O*, 9 in the cell, or 8.9 a nm²", "face": "RhAl(110)", "about": "Part of a network of reactions for the thermal atomic layer deposition of RhAl on itself. The slab was cut from the crystal at rev-vdW-DF2's lattice (a = 2.990 Å), and is 6.4 Å thick, with its lowest 50% of atoms held and Al and Rh outermost. In rev-vdW-DF2 it had the lowest surface energy of 8 endings of 5 low-index faces that aren't polar, each in its smallest cell, at chemical potentials midway between those of the film's equilibria with its two neighbouring solids. In rev-vdW-DF2's tests of this slab with Cl, CO and an adatom, a finer k-mesh than the energies' moved an energy of adsorption by up to 0.04 eV (2.3%), a wider cell (where the site was the same) by 0.009 eV (0.5%), and more held layers by 0.06 eV (3.7%), where the percentages are of those energies' mean size.", "method": "Plane-wave PAW DFT in our DFT code. rev-vdW-DF2 made the structures and vibrations, from starts that learned potentials proposed, and r²SCAN+rVV10, optB88-vdW and RPBE are single points on those structures. optB88-vdW is close kin to rev-vdW-DF2, so their agreement shows little. RPBE has no dispersion, so it binds large fragments too weakly, to the slab and to each other. A star marks what is adsorbed. Energies are electronic, with no zero-point energy unless they say so. PET-MAD ran with D3 dispersion. The slab is Al32Rh32, with its lowest 32 atoms held, in a cell of 1.01 nm² by 22.5 Å, with a dipole correction. Its k-mesh is 2×2 shifted for structures and 3×3 for energies, which are extrapolated from a Gaussian smearing of 0.2 eV. Each energy had a search for lower electronic states. rev-vdW-DF2's also tested for a magnet, and the other methods have spin only where it found one. In a bond or a structure the slab's atoms are marked (s) and the layer's (l), and z is from the slab's highest atom under the layer alone. Atoms count as bonded within 1.22 times the sum of their covalent radii plus 0.1 Å, and hollows of different stacking aren't told apart. Wavenumbers are with the slab held still, so by the reduced mass the stretch of a bond to one of its atoms is too low, by up to about half where that atom is much the lighter. The layer is held still too, so the stretch of a heavy atom's bond to one of its light atoms can be several times too low. The layer's copies are spectators, and whatever the equation names is added to them. Every structure has that same count, which stay whole on the slab but are arranged anew, and its energy is taken against the layer alone, as its own search arranged it, which needn't be the lowest way. What is added can squeeze the spectators into the rest of a small cell, which can cost more than on a wide face at this coverage. Only a metal atom that is added, bare or in a complex, may bond to spectators, and not if one of its ligands is their like. Any other bond to one counts as another species, and so as another step. Whether such a layer would form, or last at a process's temperature, isn't tested here. Each reactant and product is at its lowest found, in a cell of its own with the whole layer.", "the_layer_alone_in_rev-vdW-DF2": {"copies_by_their_bonds": {"O to 2 Al and 1 Rh": 8, "O to 2 Al": 1}, "it_rebuilds_the_face": "It moves atoms of the slab by up to about 1.4 Å."}, "search": "The learned potential PET-MAD began 18 scans and 40 guesses with the bonds half made, tried tops in 80 further arrangements of the spectators, and refined the lowest. DFT tried 1 of its lowest paths, and a lower one may exist. Moves between sites, of the spectators too, are taken to be faster than the step.", "known_errors": ["Against 15 barriers of small molecules on Ru, Rh, Ir and NiAl, derived from measurements (three are those of functionals that match molecular beams, one of them RPBE), the mean absolute error was 0.41 eV (46% of the mean size) in rev-vdW-DF2, 0.50 (55%) in r²SCAN+rVV10, 0.35 (39%) in optB88-vdW and 0.16 (18%) in RPBE. On average rev-vdW-DF2 put the 7 from the gas 0.56 eV (77%) too low, the 5 splittings on the surface 0.29 eV (31%) too low and the 3 recombinations 0.28 eV (22%) too high. In rev-vdW-DF2, 29 differences between them of over 0.2 eV (0.87 on average) were 58% off, and 86% had the right sign. So rev-vdW-DF2 missed our pass mark (0.2 eV and 25%, with differences under 50% off and 85% right in sign). RPBE met it. Trends between faces are barely tested. No measured case had a halogen, a precursor or a large ligand, or was on Mo or a silicide.", "That check is of clean faces. Among spectators only two values were checked, water's binding among O on Ru and CO's barrier to burning among O on Rh (with 0.44 of a layer, against the measured 0.5), and the mean absolute error was 0.18 eV (20% of the mean size) in rev-vdW-DF2, 0.33 (37%) in r²SCAN+rVV10, 0.18 (21%) in optB88-vdW and 0.27 (30%) in RPBE. These are too few for a pass.", "A lower arrangement may exist. A fragment that is no step's reactant has seldom had such a start.", "It found one for 1 of the 2 that had none.", "In 14 random cases with no spin in the narrower cells, VASP's r²SCAN+rVV10 gave the saddles' heights over their two ends within 0.008 eV of this program's on average (1.0% of their mean size), and 0.04 eV at worst."], "outcome": "The top is a saddle that was converged on DFT's forces, with a negative curvature along its mode. DFT relaxations from its two sides gave the structures before and after it. Those could stop at 0.05 eV/Å, so either may be a shelf and no true minimum.", "top_above_the_reactants_eV": {"covered": {"rev-vdW-DF2": 0.04, "r²SCAN+rVV10": -0.07, "optB88-vdW": 0.03}}, "top_above_the_free_molecule_eV": {"covered": {"rev-vdW-DF2": -0.34, "r²SCAN+rVV10": -0.53, "optB88-vdW": -0.4, "RPBE": 0.16, "range": "0.69 eV, 193% of their mean size (0.19 eV without RPBE)", "signs": "differ, but only by RPBE's"}, "clean": {"rev-vdW-DF2": -0.19, "r²SCAN+rVV10": -0.28, "optB88-vdW": -0.17, "RPBE": 0.25}}, "top_above_the_products_eV": {"covered": {"rev-vdW-DF2": 1.24, "r²SCAN+rVV10": 1.51, "optB88-vdW": 1.25, "RPBE": 1.25, "range": "0.27 eV, 21% of their mean size (0.27 eV without RPBE)"}, "clean": {"rev-vdW-DF2": 1.58, "r²SCAN+rVV10": 1.74, "optB88-vdW": 1.56, "RPBE": 1.42}}, "reaction_energy_eV": {"covered": {"rev-vdW-DF2": -1.2, "r²SCAN+rVV10": -1.58, "optB88-vdW": -1.22, "signs": "agree"}}, "rise_of_the_top_from_the_clean_face_eV": {"rev-vdW-DF2": -0.15, "r²SCAN+rVV10": -0.25, "optB88-vdW": -0.23, "RPBE": -0.09, "range": "0.16 eV, 89% of their mean size (0.10 eV without RPBE)", "signs": "agree"}, "rates": {"about": "By transition-state theory, at kT/h over the highest in free energy of the top and the two sides, with no tunnelling, diffusion or count of equivalent paths. Where two fragments meet, a constant is per site, and is to be multiplied by both coverages. The adsorbate's atoms vibrate harmonically on a rigid slab, with imaginary modes and those under 50 cm⁻¹ raised to that, which understates the entropy of what is loosely bound. They leave out the layer's own vibrations and the entropy of its arrangements.", "°C": [200, 300, 400], "forward": {"rev-vdW-DF2_zero_point_change_to_the_top_eV": -0.05, "rev-vdW-DF2_prefactor_over_the_top_at_300_°C_per_s": "6.9e+11", "log10_rate_constant_per_s": {"rev-vdW-DF2": [11.9, 11.9, 11.9], "r²SCAN+rVV10": [13.0, 12.9, 12.8], "optB88-vdW": [12.0, 12.0, 12.0], "RPBE": [11.0, 11.2, 11.3], "range": [2.0, 1.7, 1.5], "range_without_RPBE": [1.1, 1.0, 0.9]}}, "backward": {"rev-vdW-DF2_zero_point_change_to_the_top_eV": -0.04, "rev-vdW-DF2_prefactor_over_the_top_at_300_°C_per_s": "5.2e+12", "log10_rate_constant_per_s": {"rev-vdW-DF2": [-0.1, 2.2, 3.8], "r²SCAN+rVV10": [-3.1, -0.1, 1.8], "optB88-vdW": [-0.2, 2.1, 3.8], "RPBE": [-0.2, 2.1, 3.8], "range": [3.0, 2.3, 2.0], "range_without_RPBE": [3.0, 2.3, 2.0]}}, "from_the_gas": {"about": "Of an ideal gas that is trapped at every collision, and then either leaves or takes this step, on 15 sites a nm². It assumes a free way to where the path begins, which may be a ready hole in the layer, so the real chance may be orders of magnitude lower.", "collisions_per_site_and_s_at_10_Pa": [13000.0, 12000.0, 11000.0], "log10_chance_per_collision_if_the_way_in_is_free": {"rev-vdW-DF2": [-0.1, -0.2, -0.4], "r²SCAN+rVV10": [0.0, 0.0, 0.0], "optB88-vdW": [0.0, -0.1, -0.2], "RPBE": [-4.5, -4.1, -3.9], "range": [4.5, 4.1, 3.9], "range_without_RPBE": [0.1, 0.2, 0.4]}}}, "in_rev-vdW-DF2": {"apart": {"HCl*": "it lies clear of the slab", "Cl*": "Cl to 1 Al", "H*": "H to 1 Al and 2 Rh"}, "along_the_path": {"before": {"eV_against_the_top_on_the_structures_mesh": -0.06, "parting_Cl1–H2_Å": 1.3, "bonded": "Cl to 1 Al"}, "top": {"eV_against_the_top_on_the_structures_mesh": 0.0, "parting_Cl1–H2_Å": 1.4, "bonded": "Cl to 1 Al"}, "after": {"eV_against_the_top_on_the_structures_mesh": -1.08, "parting_Cl1–H2_Å": 3.4, "bonded": "Cl to 1 Al; H to 1 Al and 1 Rh"}}, "at_the_top": {"bonds_to_the_slab_Å": {"Cl1–Al(s)": [2.42]}, "own_bonds_Å": {"Cl1–H2": 1.4}, "bader_charge_e": -0.14, "bader_charges_e": {"Cl1": -0.4, "H2": 0.26}, "work_function_eV": {"the_layer_alone": 5.78, "with_it": 5.43}, "wavenumbers_cm-1": "53 83 171 344 692 1563", "to_the_nearest_spectators_Å": ["Cl1–O(l) 2.95", "H2–O(l) 2.96", "Cl1–O(l) 3.07"], "structure_Å": "Cl1 0.00 0.00 1.89; H2 -0.35 0.59 0.67; Al(s) 1.46 -1.26 0.43; O(l) 1.90 0.26 -0.35; O(l) -1.93 2.98 -0.08; O(l) 0.13 -2.17 -0.27"}}, "notes": ["Where a top lies below the reactants or the products, the barrier is only the rise to the higher of those."], "doubts": ["The barrier to getting through the layer from the gas has no estimate here, and may be what limits this step.", "Some of these results are doubtful; see the notes after them."], "notes_on_the_results": {"doubts": ["HCl*, with the layer, moves an atom of the slab by about 1.4 Å, so it doesn't simply lie on the face as that was cut.", "In rev-vdW-DF2 4 of 5 starts of HCl* didn't stay as they were. The lowest of those became Cl* + H*, 1.35 eV below the given state, which may be short-lived.", "Cl*, with the layer, moves an atom of the slab by about 1.94 Å, so it doesn't simply lie on the face as that was cut.", "H*, with the layer, moves an atom of the slab by about 1.43 Å, so it doesn't simply lie on the face as that was cut.", "On a rigid slab the saddle has no imaginary mode, so its lowest one is left out of the rates.", "The top, with the layer, moves an atom of the slab by about 1.8 Å, so it doesn't simply lie on the face as that was cut."]}, "run_times": ["a search for a fragment's layers with the learned potential PET-MAD (82 atoms): 1,553 s on 16 vCPUs (AMD EPYC).", "anneals by molecular dynamics, and relaxations with a learned potential, and not DFT (73 atoms): 100 s on one shared H100.", "relaxations with a learned potential, and not DFT (73 atoms): 2 s on one shared H100.", "rev-vdW-DF2 relaxation of a slab in our DFT code, 5 runs (73 atoms): 47 to 78 s each on 16 vCPUs (AMD EPYC, Intel Xeon).", "rev-vdW-DF2 single point on a slab in our DFT code, with a search for lower electronic states, 3 runs (73 to 75 atoms): 23 to 214 s each on 16 vCPUs (AMD EPYC).", "a search for a fragment's poses with the learned potential PET-MAD (66 atoms): 114 s on 16 vCPUs (AMD EPYC).", "a search for a step's saddles with the learned potential PET-MAD, 2 runs (66 to 75 atoms): 743 to 1,292 s each on 16 vCPUs (AMD EPYC, Intel Xeon).", "a search for a fragment's poses among spectators with the learned potential PET-MAD (75 atoms): 541 s on 16 vCPUs (Intel Xeon).", "rev-vdW-DF2 search for a saddle and its ends in our DFT code, with the learned potential PET-MAD choosing the steps (75 atoms): 331 s on 16 vCPUs (AMD EPYC).", "r²SCAN+rVV10 single point on a slab in our DFT code, with a search for lower electronic states, 2 runs (73 to 75 atoms): 74 to 96 s each on 16 vCPUs (AMD EPYC).", "optB88-vdW single point on a slab in our DFT code, with a search for lower electronic states, 2 runs (73 to 75 atoms): 36 s each on 16 vCPUs (AMD EPYC).", "RPBE single point on a slab in our DFT code, with a search for lower electronic states, 2 runs (73 to 75 atoms): 22 to 26 s each on 16 vCPUs (AMD EPYC).", "rev-vdW-DF2 force constants of an adsorbate by finite differences in our DFT code (75 atoms): 128 s on 16 vCPUs (AMD EPYC)."]}